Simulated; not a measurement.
{"formula": "MgCuAl", "space_group": "Amm2", "property": "electric field gradients and quadrupole couplings", "method": {"name": "r²SCAN", "program": "dft", "known_error": "In our tests on 74 crystals, 83 quadrupole couplings of various elements lay typically 10% from the measured ones, and within 25% four times in five, though small ones can be far off."}, "notes": ["The gradients are for atoms at rest. Vzz is the tensor's principal value of largest size. A coupling is the size of eQVzz/h, for the isotope's tabulated quadrupole moment Q (Stone, IAEA, INDC(NDS)-0833, 2021). A site's number counts its element's sites in the structure's order."], "values": {"sites": {"Mg1": {"Vzz_1e21_V_per_m2": 0.38, "asymmetry": 0.52, "isotope": "25Mg", "quadrupole_coupling_size_MHz": 1.81, "highest_NQR_line_MHz": 0.518}, "Mg2": {"Vzz_1e21_V_per_m2": -0.38, "asymmetry": 0.24, "isotope": "25Mg", "quadrupole_coupling_size_MHz": 1.84, "highest_NQR_line_MHz": 0.546}, "Cu1": {"Vzz_1e21_V_per_m2": -2.53, "asymmetry": 0.05, "Vzz_axis": "at 45° to its shortest bond (to Al)", "isotope": "63Cu", "quadrupole_coupling_size_MHz": 13.5, "highest_NQR_line_MHz": 6.74}, "Cu2": {"Vzz_1e21_V_per_m2": 2.77, "asymmetry": 0.69, "Vzz_axis": "at 42° to its shortest bond (to Al)", "isotope": "63Cu", "quadrupole_coupling_size_MHz": 14.7, "highest_NQR_line_MHz": 7.93}, "Al1": {"Vzz_1e21_V_per_m2": -1.41, "asymmetry": 0.7, "isotope": "27Al", "quadrupole_coupling_size_MHz": 4.98, "highest_NQR_line_MHz": 1.38}, "Al2": {"Vzz_1e21_V_per_m2": 1.08, "asymmetry": 0.48, "isotope": "27Al", "quadrupole_coupling_size_MHz": 3.82, "highest_NQR_line_MHz": 1.1}, "Al3": {"Vzz_1e21_V_per_m2": 0.94, "asymmetry": 0.5, "isotope": "27Al", "quadrupole_coupling_size_MHz": 3.33, "highest_NQR_line_MHz": 0.955}}}, "structure": {"cell": {"a": 8.26, "b": 5.162, "c": 8.847}, "sites": [["Mg", "4c", 0.18, 0, 0], ["Mg", "4c", 0.2978, 0, 0.3303], ["Cu", "4c", 0.2527, 0, 0.668], ["Cu", "4d", 0, 0.2487, 0.2596], ["Al", "2a", 0, 0, 0.5101], ["Al", "2b", 0.5, 0, 0.834], ["Al", "4e", 0.5, 0.2501, 0.083]], "relaxed_in": "r²SCAN", "starting_structure": "a guess, made by putting other elements into another crystal's structure, and relaxing or resizing it with learned potentials"}, "ground_state": {"method": "r²SCAN", "program": "dft", "energy_above_hull_meV_per_atom": 51, "magnetic_order": "none"}, "notes_on_the_results": {"notes": ["By Löwdin's projections, Cu1's d orbitals hold 9.76 electrons, and dxy + dx²−y² − (dxz + dyz)/2 − dz² is +0.04, with z along the axis of Vzz; Cu2's d orbitals hold 9.79 electrons, and dxy + dx²−y² − (dxz + dyz)/2 − dz² is +0.01, with z along the axis of Vzz. These counts move charge from anions to cations, so they compare only between sites with like neighbours, and to about 0.03 electron. A positive imbalance makes Vzz more positive, but uneven p orbitals, which aren't counted, often outweigh it.", "At Mg1, Mg2, Al1, Al2 and Al3, a coarser mesh of k-points may change the gradient by up to a quarter, or by 0.04 × 10²¹ V/m² where it is small.", "The remaining notes are on the crystal's structure and ground state.", "The crystal lies 51 meV per atom above another structure of this formula, one from our own calculations in space group Cmcm."]}, "run_times": {"this_property": ["r²SCAN single point with electric field gradients, 2 runs (12 atoms): 12 s (500 k-points) and 27 s (1,080 k-points) on 16 vCPUs (Intel Xeon).", "r²SCAN single point (12 atoms, 500 k-points): 25 s on 16 vCPUs (Intel Xeon).", "Together these used 17 vCPU-minutes."]}}